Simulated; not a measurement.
{"formula": "Rb2Al2Sb3", "space_group": "C2/m", "property": "band gap", "method": {"name": "HSE06, without phonons or spin–orbit coupling, but for the values that name the coupling", "program": "dft", "known_error": "In our tests HSE06 closed several narrow gaps, of up to 0.3 eV, and an optical one of 0.75 eV. A zero can also be false where the real crystal has a lower symmetry."}, "values": {"band_gap_eV": 0.0, "band_gap_with_spin_orbit_eV": 0.0}, "structure": {"cell": {"a": 19.373, "b": 4.554, "c": 13.073, "beta": 124.67}, "sites": [["Rb", "4i", 0.1254, 0, 0.4792], ["Rb", "4i", 0.235, 0, 0.8454], ["Al", "4i", 0.0772, 0, 0.1362], ["Al", "4i", 0.4794, 0, 0.2089], ["Sb", "4i", 0.0894, 0, 0.9376], ["Sb", "4i", 0.3605, 0, 0.7265], ["Sb", "4i", 0.4357, 0, 0.3709]], "relaxed_in": "r²SCAN+rVV10", "starting_structure": "a calculated one from the Alexandria database"}, "ground_state": {"method": "r²SCAN+rVV10", "program": "dft", "energy_above_hull_meV_per_atom": 56, "band_gap_eV": 0.0, "band_gap_with_spin_orbit_eV": 0.0, "magnetic_order": "none"}, "notes_on_the_results": {"notes": ["The valence and conduction bands overlap, by at least 0.38 eV.", "When HSE06 is made self-consistent with spin–orbit coupling, any gap is still under 0.05 eV."]}, "run_times": {"this_property": ["HSE06 single point with band energies (14 atoms, 40 k-points, bands at 5 k-points): 27 s on 32 vCPUs (Intel Xeon).", "HSE06+SOC single point with band energies (14 atoms, 40 k-points, bands at 2 k-points): 4.1 min on 32 vCPUs (Intel Xeon).", "Together these used 2.4 vCPU-hours."]}}